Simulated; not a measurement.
{"formula": "TlAg3S2", "space_group": "Pbcn", "property": "electric field gradients and quadrupole couplings", "method": {"name": "r²SCAN", "program": "dft", "known_error": "In our tests on 74 crystals, 83 quadrupole couplings of various elements lay typically 10% from the measured ones, and within 25% four times in five, though small ones can be far off."}, "notes": ["The gradients are for atoms at rest. Vzz is the tensor's principal value of largest size. A coupling is the size of eQVzz/h, for the isotope's tabulated quadrupole moment Q (Stone, IAEA, INDC(NDS)-0833, 2021). A site's number counts its element's sites in the structure's order.", "Spin–orbit coupling is left out, which can move the gradients at and beside Tl. In our tests it moved some heavy elements' by next to nothing, and Bi's in Bi₂Se₃ by over half.", "We haven't compared a gradient at Tl with measurement, so the known error doesn't cover it.", "The remaining notes are on the crystal's structure and ground state.", "r²SCAN puts Cu's and Ag's filled d levels too high, so such a compound's gap is typically 0.6 to 1.1 eV too narrow, and can close."], "caution": "Some of these results are doubtful; see the notes after them.", "structure": {"cell": {"a": 8.414, "b": 8.865, "c": 6.978}, "sites": [["Tl", "4c", 0, 0.0834, 0.25], ["Ag", "4c", 0, 0.6704, 0.25], ["Ag", "8d", 0.1747, 0.4028, 0.1114], ["S", "8d", 0.1806, 0.3282, 0.4797]], "relaxed_in": "r²SCAN", "starting_structure": "a measured one from the Crystallography Open Database"}, "values": {"sites": {"Tl": {"Vzz_1e21_V_per_m2": 7.98, "asymmetry": 0.97}, "Ag1": {"Vzz_1e21_V_per_m2": -17.2, "asymmetry": 0.14}, "Ag2": {"Vzz_1e21_V_per_m2": 10.2, "asymmetry": 0.65}, "S": {"Vzz_1e21_V_per_m2": -3.3, "asymmetry": 0.65, "Vzz_axis": "at 70° to its shortest bond (to Ag)", "isotope": "33S", "quadrupole_coupling_size_MHz": 5.54, "highest_NQR_line_MHz": 2.96}}}, "ground_state": {"method": "r²SCAN", "program": "dft", "energy_above_hull_meV_per_atom": 17, "magnetic_order": "none"}, "notes_on_the_results": {"notes": ["By Löwdin's projections, S's p orbital along the axis of Vzz holds 1.63 electrons, and the two across it 1.62 each on average. These counts move charge from anions to cations, so they compare only between sites with like neighbours, and to about 0.03 electron. In our tests an imbalance of under 0.2 electron followed the gradient poorly.", "Where the asymmetry is near 1, Vzz's sign and axis say little."]}, "run_times": {"this_property": ["r²SCAN single point with electric field gradients (24 atoms, 72 k-points): 13 s on 16 vCPUs (AMD EPYC).", "r²SCAN single point (24 atoms, 72 k-points): 23 s on 16 vCPUs (AMD EPYC).", "Together these used 9.6 vCPU-minutes."]}}